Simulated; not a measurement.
{"material": "amorphous Sc₀.₇Al₀.₃O₁.₅ on InSb", "family": "amorphous insulators on silicon, germanium and other cubic channels", "design": {"channel": "InSb", "host": "Sc", "guest": "Al", "share": 0.3, "nitrogen": 0}, "what": "one cell of amorphous Sc₀.₇Al₀.₃O₁.₅", "formula": "Al13Sc31O66", "method": "Quenched from the melt with the learned potential PET-MAD, which also gave the vibrations, and relaxed with its cell in r²SCAN (our DFT code). The gap with vibrations is from one snapshot, so its difference from the gap at rest is noisy. A gap is at Γ. It passes over one filled level for every 20 anions, and up to as many empty ones that are spread over fewer than ten atoms. Our DFT code is version 0.2.0, and VASP is version 6.6.1, in our patched build r10. PET-MAD gives forces in two ways, as the gradient of its energy and by a quicker direct prediction, which needn't agree with it. This cell was quenched with the gradient, and the glasses in the method's own check against measurements with the direct forces. The optical permittivity is from r²SCAN in VASP.", "check_against_measurements": {"summary": "This method failed its check, against internal photoemission from one group on 12 channels and photoemission from seven groups on silicon. Between channels, a change in the insulator's conduction edge over the channel's valence edge was 0.68 eV off (root mean square), where 0.5 was allowed and predicting no change gives 0.70. A change of insulator was 0.69 eV off for electrons, against 0.64, and 0.87 for holes, against 0.92. Without silica, both were about twice as far off as predicting no change. Against internal photoemission, the conduction edges of insulators other than silica lay 0.5 eV too low on silicon, on average, and 0.5 eV too high on germanium. Barriers for holes were 0.7 eV too high on average, and Al₂O₃'s and HfO₂'s on silicon 0.9 to 2.3 eV too high. Nine of the alloy channels weren't compared, SiGe among them. The channel's gap, which the barrier for electrons subtracts, is unchecked, as are the density, the permittivity and the bonds.", "properties": {}}, "caveats": ["By our own rule, a cell is partly crystallised if its cations' strongest Bragg peak is over half a perfect crystal's. Glassy ones have 0.15 to 0.4 of it, and some lie between.", "The hybrid's gaps of these glasses can miss those of real films by about 2 eV either way. Silica's is 9.9 eV against a measured 8.9 (Afanas'ev and Stesmans, 2000)."], "quench_ps": 13.8, "partly_crystallised": false, "density_g_cm3": 3.41, "optical_permittivity_zz": 3.64, "gap_ev": {"r2scan": 4.483, "hse06": 5.627, "dielectric_dependent_pbe0": 6.619, "dielectric_dependent_pbe0_with_vibrations": 6.144}, "cations": {"Al": {"anions_around": 4.308, "median_bond_angstrom": 1.791}, "Sc": {"anions_around": 5.742, "median_bond_angstrom": 2.094}}, "largest_force_left_ev_angstrom": 0.042, "structure_from_learned_potential": {"lattice_angstrom": [[11.132, 0.0, 0.0], [0.0, 11.132, 0.0], [0.0, 0.0, 11.132]], "sites_fractional": [["Sc", 0.6372, 0.9253, 0.922], ["O", 0.7947, 0.9489, 0.0153], ["O", 0.6509, 0.7493, 0.9602], ["Sc", 0.5883, 0.1888, 0.37], ["Al", 0.7403, 0.2813, 0.6324], ["Sc", 0.1805, 0.9159, 0.7613], ["O", 0.1712, 0.5584, 0.7251], ["Sc", 0.568, 0.6041, 0.7167], ["Sc", 0.7728, 0.6324, 0.2815], ["O", 0.231, 0.4702, 0.4605], ["Al", 0.2812, 0.827, 0.489], ["O", 0.0911, 0.3398, 0.829], ["Sc", 0.7619, 0.6097, 0.956], ["Al", 0.4294, 0.005, 0.1493], ["Sc", 0.936, 0.3555, 0.9229], ["Al", 0.9604, 0.0588, 0.6036], ["O", 0.2066, 0.0472, 0.8746], ["Sc", 0.8016, 0.1252, 0.0043], ["Sc", 0.8534, 0.5814, 0.6061], ["O", 0.8759, 0.6611, 0.1198], ["O", 0.4749, 0.9901, 0.8167], ["O", 0.7409, 0.6698, 0.7109], ["O", 0.6302, 0.1291, 0.9425], ["Sc", 0.1102, 0.2637, 0.2305], ["O", 0.303, 0.9241, 0.6283], ["O", 0.3963, 0.1192, 0.0411], ["Al", 0.5768, 0.4564, 0.2164], ["O", 0.6144, 0.755, 0.2983], ["O", 0.397, 0.5427, 0.7897], ["O", 0.294, 0.9199, 0.1449], ["O", 0.8882, 0.4869, 0.2926], ["O", 0.3997, 0.6765, 0.0475], ["O", 0.4719, 0.2612, 0.8258], ["Sc", 0.6434, 0.3292, 0.8954], ["Sc", 0.9166, 0.8327, 0.0629], ["Sc", 0.1354, 0.859, 0.2598], ["O", 0.1226, 0.7643, 0.4379], ["O", 0.5906, 0.4126, 0.6524], ["O", 0.9141, 0.7607, 0.8942], ["O", 0.541, 0.5995, 0.5326], ["Sc", 0.1453, 0.3187, 0.5505], ["O", 0.6465, 0.5242, 0.3535], ["O", 0.476, 0.3501, 0.4437], ["O", 0.9346, 0.8721, 0.2798], ["Sc", 0.5499, 0.9118, 0.3802], ["Sc", 0.1843, 0.0402, 0.0568], ["O", 0.0113, 0.9676, 0.729], ["O", 0.7764, 0.3125, 0.7819], ["Sc", 0.8885, 0.0561, 0.3175], ["O", 0.2439, 0.949, 0.3905], ["Al", 0.9028, 0.3983, 0.4248], ["O", 0.6188, 0.5117, 0.8841], ["O", 0.8486, 0.915, 0.5691], ["Al", 0.1498, 0.0705, 0.3956], ["O", 0.9995, 0.3797, 0.1139], ["O", 0.0692, 0.1752, 0.6316], ["Sc", 0.4643, 0.2879, 0.6426], ["O", 1.0, 0.4559, 0.5363], ["O", 0.8421, 0.6696, 0.4493], ["O", 0.2796, 0.6996, 0.5876], ["O", 0.7044, 0.0414, 0.3908], ["O", 0.7763, 0.326, 0.0211], ["O", 0.0135, 0.0176, 0.4586], ["Al", 0.3133, 0.6713, 0.7394], ["O", 0.4598, 0.7536, 0.7369], ["O", 0.2883, 0.3108, 0.659], ["O", 0.8997, 0.5227, 0.8646], ["O", 0.7172, 0.9427, 0.7608], ["O", 0.832, 0.1526, 0.603], ["Sc", 0.8532, 0.8304, 0.7375], ["Sc", 0.9491, 0.814, 0.4593], ["Sc", 0.2255, 0.7354, 0.0406], ["Sc", 0.0289, 0.5615, 0.1483], ["O", 0.9487, 0.1675, 0.919], ["O", 0.8427, 0.144, 0.1742], ["Al", 0.3468, 0.4276, 0.3636], ["Sc", 0.5551, 0.7393, 0.1126], ["O", 0.1496, 0.6895, 0.2025], ["Al", 0.476, 0.1221, 0.9006], ["O", 0.0876, 0.8805, 0.0629], ["Al", 0.4528, 0.9025, 0.6857], ["O", 0.2774, 0.3534, 0.2418], ["O", 0.5441, 0.9348, 0.5586], ["O", 0.11, 0.602, 0.9942], ["Al", 0.6031, 0.4549, 0.4931], ["Sc", 0.1377, 0.6027, 0.5428], ["O", 0.2183, 0.76, 0.8426], ["Sc", 0.7014, 0.021, 0.5934], ["O", 0.4391, 0.5385, 0.2914], ["O", 0.6091, 0.1917, 0.5719], ["Sc", 0.2507, 0.4165, 0.803], ["O", 0.0926, 0.0696, 0.2427], ["O", 0.4148, 0.7846, 0.4039], ["O", 0.1784, 0.2148, 0.0752], ["O", 0.6529, 0.5746, 0.1296], ["Sc", 0.341, 0.2987, 0.0851], ["O", 0.5047, 0.3885, 0.0867], ["O", 0.4804, 0.0608, 0.291], ["O", 0.7687, 0.3988, 0.5184], ["Sc", 0.0388, 0.6344, 0.8347], ["Sc", 0.8326, 0.3246, 0.1941], ["Al", 0.5098, 0.6539, 0.3851], ["O", 0.3017, 0.4242, 0.9721], ["O", 0.938, 0.2633, 0.3495], ["O", 0.5424, 0.9163, 0.0904], ["Sc", 0.0838, 0.1636, 0.8096], ["O", 0.184, 0.2203, 0.4095], ["O", 0.6552, 0.3137, 0.2632], ["O", 0.983, 0.6986, 0.6482], ["Sc", 0.4507, 0.5232, 0.9696]]}, "structure_after_r2scan": {"lattice_angstrom": [[11.08, -0.161, 0.105], [-0.161, 11.423, 0.07], [0.105, 0.07, 10.778]], "sites_fractional": [["Sc", 0.6413, 0.9306, 0.9337], ["O", 0.8007, 0.9568, 0.0258], ["O", 0.6546, 0.7582, 0.9642], ["Sc", 0.5857, 0.1851, 0.3721], ["Al", 0.7486, 0.2721, 0.6301], ["Sc", 0.1698, 0.9251, 0.7556], ["O", 0.1705, 0.576, 0.719], ["Sc", 0.5596, 0.606, 0.7137], ["Sc", 0.772, 0.6254, 0.2844], ["O", 0.2305, 0.4638, 0.4564], ["Al", 0.2819, 0.8295, 0.4835], ["O", 0.0836, 0.3607, 0.8192], ["Sc", 0.7581, 0.6206, 0.9401], ["Al", 0.4261, 0.9952, 0.1604], ["Sc", 0.9183, 0.3615, 0.897], ["Al", 0.9749, 0.0721, 0.6173], ["O", 0.2053, 0.0431, 0.8752], ["Sc", 0.8066, 0.1303, 0.0087], ["Sc", 0.8548, 0.5682, 0.634], ["O", 0.8725, 0.6573, 0.1146], ["O", 0.4773, 0.987, 0.822], ["O", 0.7347, 0.668, 0.7241], ["O", 0.6311, 0.1244, 0.9549], ["Sc", 0.1059, 0.2624, 0.2196], ["O", 0.3035, 0.9184, 0.6271], ["O", 0.3926, 0.1071, 0.0497], ["Al", 0.5814, 0.4478, 0.2123], ["O", 0.6188, 0.7424, 0.3037], ["O", 0.3903, 0.5613, 0.798], ["O", 0.292, 0.9083, 0.145], ["O", 0.896, 0.491, 0.2882], ["O", 0.397, 0.6792, 0.0493], ["O", 0.4712, 0.2522, 0.8365], ["Sc", 0.6322, 0.3336, 0.9092], ["Sc", 0.9127, 0.8318, 0.0673], ["Sc", 0.1314, 0.8534, 0.2621], ["O", 0.1225, 0.764, 0.4385], ["O", 0.5731, 0.4201, 0.6548], ["O", 0.908, 0.7607, 0.894], ["O", 0.5421, 0.5975, 0.5242], ["Sc", 0.1445, 0.3175, 0.5573], ["O", 0.6576, 0.5026, 0.3463], ["O", 0.4736, 0.3442, 0.4416], ["O", 0.9338, 0.8675, 0.2806], ["Sc", 0.5632, 0.9101, 0.3709], ["Sc", 0.1891, 0.0337, 0.0608], ["O", 0.9973, 0.9472, 0.7127], ["O", 0.7679, 0.3183, 0.7812], ["Sc", 0.8882, 0.0414, 0.319], ["O", 0.2378, 0.9506, 0.3902], ["Al", 0.9091, 0.4115, 0.4289], ["O", 0.6137, 0.512, 0.8813], ["O", 0.8194, 0.8924, 0.551], ["Al", 0.1522, 0.073, 0.3954], ["O", 0.0038, 0.3804, 0.1076], ["O", 0.0921, 0.1673, 0.6591], ["Sc", 0.4613, 0.2883, 0.6466], ["O", 0.0035, 0.4593, 0.5483], ["O", 0.8423, 0.6497, 0.4562], ["O", 0.2921, 0.6962, 0.5718], ["O", 0.7075, 0.044, 0.3843], ["O", 0.7762, 0.3259, 0.0227], ["O", 0.0097, 0.0298, 0.4632], ["Al", 0.3121, 0.6845, 0.7338], ["O", 0.4619, 0.759, 0.732], ["O", 0.2885, 0.3259, 0.6709], ["O", 0.8963, 0.5308, 0.8344], ["O", 0.7192, 0.9472, 0.7652], ["O", 0.8404, 0.1491, 0.6087], ["Sc", 0.8433, 0.8296, 0.7329], ["Sc", 0.9408, 0.7957, 0.4703], ["Sc", 0.2265, 0.7389, 0.0377], ["Sc", 0.0252, 0.5594, 0.1435], ["O", 0.945, 0.179, 0.9027], ["O", 0.8655, 0.152, 0.1795], ["Al", 0.3468, 0.4166, 0.3595], ["Sc", 0.5539, 0.735, 0.1183], ["O", 0.1424, 0.6883, 0.2015], ["Al", 0.4794, 0.1144, 0.9065], ["O", 0.0857, 0.8792, 0.0612], ["Al", 0.4532, 0.9048, 0.6864], ["O", 0.2801, 0.341, 0.2334], ["O", 0.5437, 0.9403, 0.5536], ["O", 0.1145, 0.6019, 0.9852], ["Al", 0.6012, 0.4535, 0.4921], ["Sc", 0.1431, 0.6011, 0.5329], ["O", 0.2136, 0.7713, 0.8356], ["Sc", 0.7043, 0.0188, 0.5923], ["O", 0.4414, 0.5327, 0.2905], ["O", 0.6141, 0.194, 0.5746], ["Sc", 0.2442, 0.4409, 0.805], ["O", 0.1006, 0.0734, 0.2377], ["O", 0.4131, 0.7911, 0.387], ["O", 0.1748, 0.2114, 0.0457], ["O", 0.6418, 0.5729, 0.12], ["Sc", 0.3449, 0.289, 0.0727], ["O", 0.5111, 0.379, 0.079], ["O", 0.4772, 0.0562, 0.3009], ["O", 0.7709, 0.3971, 0.525], ["Sc", 0.04, 0.6503, 0.8294], ["Sc", 0.8401, 0.3257, 0.1991], ["Al", 0.4944, 0.6575, 0.3842], ["O", 0.3052, 0.4228, 0.9734], ["O", 0.9548, 0.2832, 0.355], ["O", 0.5464, 0.9111, 0.1154], ["Sc", 0.1108, 0.1921, 0.846], ["O", 0.1896, 0.218, 0.4176], ["O", 0.6553, 0.3028, 0.2571], ["O", 0.9769, 0.7016, 0.6457], ["Sc", 0.4505, 0.5279, 0.978]]}, "run_times": ["r²SCAN and HSE06 on the channel's crystal in our DFT code (8 atoms): 59 s on 16 vCPUs (AMD EPYC).", "melt and quench of the insulator on the channel with PET-MAD, 10 runs (300 atoms): 729 to 1,687 s each on 16 vCPUs (AMD EPYC, Intel Xeon).", "r²SCAN relaxation of the stack in our DFT code, 10 runs (300 atoms): 378 to 933 s each on 16 vCPUs (AMD EPYC, Intel Xeon).", "melt, quench and vibrations of the glass with PET-MAD, on its energy's gradient, 6 runs (110 atoms): 1,768 to 1,846 s each on 4 vCPUs (Intel Xeon).", "r²SCAN relaxation of the glass in our DFT code, 6 runs (110 atoms): 106 to 324 s each on 16 vCPUs (AMD EPYC, Intel Xeon).", "levels of the glass in our DFT code, once with HSE06 and twice with dielectric-dependent PBE0, 6 runs (110 atoms): 231 to 377 s each on 16 vCPUs (AMD EPYC, Intel Xeon)."]}